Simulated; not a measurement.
{"formula": "BaSeO4", "space_group": "Pnma", "property": "Raman spectrum", "method": {"name": "harmonic modes at Γ, from force constants, Born charges and Raman tensors by perturbation theory in r²SCAN, with Placzek's formula for a powder's areas at 532 nm and 300 K, off resonance", "program": "The DFT code, with our own scripts for the modes, their symmetries and their areas", "known_error": "In our tests on 40 insulators, half of 110 measured Raman lines were met within 1.4%, and nine in ten within 7%; the line of largest area was the one that is measured strongest in 8 of 10 crystals (whose spectra we took from memory), and no efficiency was set against a measured one."}, "notes": ["Strongest means of largest area. Widths aren't calculated, and a narrow line may stand taller.", "Only a few kinds of bond are examined in naming a mode's motion, so it may also stretch others.", "Wavevectors q are in the reciprocal axes of the conventional cell.", "The remaining notes are on the crystal's structure and ground state.", "The gap in r²SCAN is typically 20 to 30% too narrow, by our tests."], "caution": "Some of these results are doubtful; see the notes after them.", "values": {"lines_allowed_by_symmetry": 36, "strongest_line_cm-1": 845, "strongest_line_percent_of_area": 42, "strongest_line_efficiency_1e-9_per_cm_per_sr": 200, "total_efficiency_1e-9_per_cm_per_sr": 460, "lines": [{"frequency_cm-1": 7, "symmetry": "B3g", "area_percent_of_strongest": null, "kinetic_energy_and_motion": "Ba 57%, O 40%"}, {"frequency_cm-1": 45, "symmetry": "B1g", "area_percent_of_strongest": null, "kinetic_energy_and_motion": "Ba 75%, O 16%"}, {"frequency_cm-1": 63, "symmetry": "Ag", "area_percent_of_strongest": 1, "kinetic_energy_and_motion": "Ba 44%, O 30%, Se 27%"}, {"frequency_cm-1": 67, "symmetry": "Ag", "area_percent_of_strongest": 6, "kinetic_energy_and_motion": "Ba 62%, O 33%"}, {"frequency_cm-1": 72, "symmetry": "B2g", "area_percent_of_strongest": "<1", "kinetic_energy_and_motion": "Ba 68%, Se 21%"}, {"frequency_cm-1": 90, "symmetry": "B1g", "area_percent_of_strongest": "<1", "kinetic_energy_and_motion": "O 89%; turns SeO₄ groups"}, {"frequency_cm-1": 97, "symmetry": "B3g", "area_percent_of_strongest": 1, "kinetic_energy_and_motion": "O 43%, Ba 35%, Se 22%"}, {"frequency_cm-1": 97, "symmetry": "Ag", "area_percent_of_strongest": "<1", "kinetic_energy_and_motion": "Ba 78%, O 19%"}, {"frequency_cm-1": 103, "symmetry": "B2g", "area_percent_of_strongest": "<1", "kinetic_energy_and_motion": "O 54%, Se 43%; shifts SeO₄ groups"}, {"frequency_cm-1": 117, "symmetry": "B3g", "area_percent_of_strongest": 1, "kinetic_energy_and_motion": "O 65%, Se 29%"}, {"frequency_cm-1": 119, "symmetry": "B1g", "area_percent_of_strongest": "<1", "kinetic_energy_and_motion": "O 45%, Se 34%, Ba 21%; shifts SeO₄ groups"}, {"frequency_cm-1": 124, "symmetry": "Ag", "area_percent_of_strongest": 1, "kinetic_energy_and_motion": "Se 56%, O 42%; shifts SeO₄ groups"}, {"frequency_cm-1": 130, "symmetry": "B2g", "area_percent_of_strongest": "<1", "kinetic_energy_and_motion": "Ba 45%, Se 29%, O 26%"}, {"frequency_cm-1": 140, "symmetry": "B2g", "area_percent_of_strongest": "<1", "kinetic_energy_and_motion": "Ba 83%"}, {"frequency_cm-1": 144, "symmetry": "B3g", "area_percent_of_strongest": "<1", "kinetic_energy_and_motion": "O 95%; turns SeO₄ groups"}, {"frequency_cm-1": 157, "symmetry": "Ag", "area_percent_of_strongest": "<1", "kinetic_energy_and_motion": "O 61%, Se 25%"}, {"frequency_cm-1": 159, "symmetry": "B1g", "area_percent_of_strongest": "<1", "kinetic_energy_and_motion": "O 94%; turns SeO₄ groups"}, {"frequency_cm-1": 163, "symmetry": "B2g", "area_percent_of_strongest": 2, "kinetic_energy_and_motion": "O 82%, Se 18%; turns SeO₄ groups"}, {"frequency_cm-1": 322, "symmetry": "B2g", "area_percent_of_strongest": 5, "kinetic_energy_and_motion": "O 97%; bends SeO₄ groups"}, {"frequency_cm-1": 328, "symmetry": "Ag", "area_percent_of_strongest": 21, "kinetic_energy_and_motion": "O 99%; bends SeO₄ groups"}, {"frequency_cm-1": 340, "symmetry": "B3g", "area_percent_of_strongest": 1, "kinetic_energy_and_motion": "O 100%; bends SeO₄ groups"}, {"frequency_cm-1": 340, "symmetry": "B1g", "area_percent_of_strongest": 28, "kinetic_energy_and_motion": "O 100%; bends SeO₄ groups"}, {"frequency_cm-1": 408, "symmetry": "B3g", "area_percent_of_strongest": 6, "kinetic_energy_and_motion": "O 78%, Se 22%; bends SeO₄ groups"}, {"frequency_cm-1": 411, "symmetry": "B1g", "area_percent_of_strongest": "<1", "kinetic_energy_and_motion": "O 78%, Se 21%; bends SeO₄ groups"}, {"frequency_cm-1": 412, "symmetry": "Ag", "area_percent_of_strongest": 6, "kinetic_energy_and_motion": "O 81%, Se 19%; bends SeO₄ groups"}, {"frequency_cm-1": 426, "symmetry": "B2g", "area_percent_of_strongest": "<1", "kinetic_energy_and_motion": "O 82%, Se 17%; bends SeO₄ groups"}, {"frequency_cm-1": 427, "symmetry": "Ag", "area_percent_of_strongest": 3, "kinetic_energy_and_motion": "O 78%, Se 22%; bends SeO₄ groups"}, {"frequency_cm-1": 456, "symmetry": "B2g", "area_percent_of_strongest": 6, "kinetic_energy_and_motion": "O 82%, Se 18%; bends SeO₄ groups"}, {"frequency_cm-1": 843, "symmetry": "B2g", "area_percent_of_strongest": "<1", "kinetic_energy_and_motion": "O 98%; stretches Se–O symmetrically"}, {"frequency_cm-1": 845, "symmetry": "Ag", "area_percent_of_strongest": 100, "kinetic_energy_and_motion": "O 97%; stretches Se–O"}, {"frequency_cm-1": 849, "symmetry": "B1g", "area_percent_of_strongest": "<1", "kinetic_energy_and_motion": "O 79%, Se 21%; stretches Se–O antisymmetrically"}, {"frequency_cm-1": 851, "symmetry": "B3g", "area_percent_of_strongest": 6, "kinetic_energy_and_motion": "O 78%, Se 22%; stretches Se–O antisymmetrically"}, {"frequency_cm-1": 862, "symmetry": "Ag", "area_percent_of_strongest": 12, "kinetic_energy_and_motion": "O 80%, Se 20%; stretches Se–O antisymmetrically"}, {"frequency_cm-1": 886, "symmetry": "B2g", "area_percent_of_strongest": 10, "kinetic_energy_and_motion": "O 78%, Se 22%; stretches Se–O antisymmetrically"}, {"frequency_cm-1": 888, "symmetry": "Ag", "area_percent_of_strongest": 13, "kinetic_energy_and_motion": "O 81%, Se 19%; stretches Se–O antisymmetrically"}, {"frequency_cm-1": 903, "symmetry": "B2g", "area_percent_of_strongest": 4, "kinetic_energy_and_motion": "O 80%, Se 20%; stretches Se–O antisymmetrically"}], "optical_modes_by_where_symmetry_allows_them": {"Raman": "11Ag + 7B1g + 11B2g + 7B3g", "infrared": "10B1u + 6B2u + 10B3u", "neither Raman nor infrared": "7Au"}, "mean_electronic_permittivity": 2.93}, "structure": {"cell": {"a": 9.043, "b": 5.694, "c": 7.383}, "sites": [["Ba", "4c", 0.1819, 0.25, 0.1583], ["Se", "4c", 0.0649, 0.25, 0.6847], ["O", "4c", 0.2022, 0.25, 0.5388], ["O", "4c", 0.4018, 0.25, 0.911], ["O", "8d", 0.0808, 0.0158, 0.8157]], "relaxed_in": "r²SCAN", "starting_structure": "a measured one from the Crystallography Open Database"}, "ground_state": {"method": "r²SCAN", "program": "dft", "energy_above_hull_meV_per_atom": 0, "magnetic_order": "none"}, "notes_on_the_results": {"notes": ["Its lines under 50 cm⁻¹ aren't counted among the strongest, in the shares or in the efficiencies. They lie close to the laser's own line, and their areas go nearly as the inverse square of an unsure frequency. As calculated, and in percent of the strongest line above 50 cm⁻¹, those areas are 1 at 7 and under 1 at 45 cm⁻¹.", "In the vibration at 845 cm⁻¹, with the largest move of an atom taken as 0.1 Å, the first-order changes of length include +0.04 to +0.11 Å for Se–O (1.64 to 1.65 Å long) and −0.04 to 0.00 Å for Ba–O (2.70 to 3.16 Å long, and changing most at 2.70).", "For the three strongest lines above 50 cm⁻¹, the sites with at least 15% of the kinetic energy are: O3 (77%) in the Ag line at 845 cm⁻¹; O3 (71%) and O2 (16%) in the B1g line at 340 cm⁻¹; O3 (36%), O1 (36%) and O2 (28%) in the Ag line at 328 cm⁻¹. An element's sites are numbered in the structure's order.", "The lowest frequency is too near zero to tell whether the crystal would distort, since for such a vibration a real one under 20 cm⁻¹ can't be told from an imaginary one.", "The polar mode at 36 cm⁻¹ is so soft that a small error in the forces would move it far.", "Its harmonic spectrum, by frozen waves, leaves it unsettled whether any mode is imaginary. The lowest came out at 9i cm⁻¹ at q = (0, 0, 1/5)."]}, "run_times": {"this_property": ["r²SCAN DFPT Γ-point phonons, permittivity and Born charges with their ground state (24 atoms, 24 k-points, further k-points of its own for the field's response): 58 s on 16 vCPUs (AMD EPYC).", "r²SCAN DFPT Raman tensors and χ⁽²⁾ with their ground state (24 atoms, 18 k-points, 36-point k-mesh for the density and further k-points of its own for the field's response): 95 s on 16 vCPUs (AMD EPYC).", "Together these used 41 vCPU-minutes."]}}